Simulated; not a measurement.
{"formula": "Na2UTaO6", "space_group": "P4mm", "property": "magnetic ground state among collinear orders", "method": {"name": "r²SCAN+U (U = 1 eV on uranium)", "program": "dft", "known_error": "On oxides and halides of Ce and uranium we have tested it on only two measured magnets, which are too few to give its error."}, "notes": ["The moments are spins alone, and a site's is that within a sphere whose radius is about 0.4 of its atom's shortest bond.", "The values with spin–orbit coupling rest on a further run, with no atom moved and the spins started along c. All the others leave it out. A small change in an actinide's spin doesn't show that the coupling matters little.", "The moments on uranium are the spins alone, without the orbital moment, which opposes the spin and is usually as large or larger. The real moments on uranium, and their order, may be quite different, or they may vanish.", "In our tests on UO₂, CeO₂ and CeF₃, the gap in r²SCAN+U was about 1 to 3 eV too narrow (against the measured gaps in Chen and Kaltsoyannis, J. Phys. Chem. C 126, 11426, 2022; Lukens et al., Chemical Science, 2023; and Itoh et al., Journal of Luminescence, 2009).", "With spin–orbit coupling a gap in r²SCAN+U is usually too narrow, so it needn't be nearer the real one than the gap without."], "caution": "Some of these results are doubtful; see the notes after them.", "structure": {"cell": {"a": 5.779, "c": 4.227}, "sites": [["Na", "2c", 0.5, 0, 0], ["U", "1a", 0, 0, 0.3971], ["Ta", "1b", 0.5, 0.5, 0.4416], ["O", "1a", 0, 0, 0.8937], ["O", "1b", 0.5, 0.5, 0.8748], ["O", "4d", 0.2615, 0.2615, 0.3645]], "relaxed_in": "r²SCAN+U (U = 1 eV on uranium)", "starting_structure": "a calculated one from the Alexandria database"}, "values": {"magnetic_order": "antiferromagnetic", "kind_of_order_is_decided_in_this_method": true, "net_moment_μB_per_formula_unit": 0.0, "site_moments_μB": {"U": [0.88, -0.88]}, "with_spin_orbit": {"sizes_of_spin_moments_μB": {"U": 0.82}}, "without_it_on_the_same_k_points": {"sizes_of_spin_moments_μB": {"U": 0.88}}, "list_of_orders": [{"order": "the ground state's order (spins opposed in all of the U–U pairs at 4.23 Å and half at 5.78 Å)", "energy_meV_per_magnetic_atom": -6.3}, {"order": "spins opposed in all of the U–U pairs at 4.23 Å and all at 5.78 Å", "energy_meV_per_magnetic_atom": -6.1}, {"order": "spins opposed in all of the U–U pairs at 4.23 Å and none at 5.78 Å", "energy_meV_per_magnetic_atom": -5.9}, {"order": "spins opposed in none of the U–U pairs at 4.23 Å and half at 5.78 Å", "energy_meV_per_magnetic_atom": -0.3}, {"order": "parallel spins", "energy_meV_per_magnetic_atom": 0}]}, "ground_state": {"method": "r²SCAN+U", "program": "dft", "energy_above_hull_meV_per_atom": 69}, "notes_on_the_results": {"notes": ["By their coarse meshes of k-points, the list's energies can be several meV off.", "Spins are opposed in all of the U–U pairs at 4.23 Å and in half at 5.78 Å. The spins form alternating (101) layers, 3.4 Å apart. The pairs that O bridges at over 140° are U–O–U at 4.23 Å (180°), all opposed.", "This is the lowest state found from seven collinear starts. The list's distances and energies, per U, are from rougher runs with fewer k-points, on the structure relaxed from parallel spins. With the full k-points, and relaxed only where that promised a gain, this state lies 6.2 meV per U below parallel spins. Relaxing this order promised next to no gain, so its structure is the one to which the parallel start relaxed. The list leaves out further states, from −0.2 up.", "The electrons with a U may settle in several states, and this is the lowest that a search found in this cell."]}}